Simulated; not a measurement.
{"step": "SiH2Cl2* → SiHCl2* + H*", "covered_by": "Mo*, 24 in the cell, or 17.7 a nm²", "face": "Mo₃Si(110)", "about": "Part of a network of reactions for the thermal atomic layer deposition of Mo3Si on itself. The slab was cut from the crystal at rev-vdW-DF2's lattice (a = 4.891 Å), and is 6.7 Å thick, with its lowest 44% of atoms held and Si outermost. In rev-vdW-DF2 it had the lowest surface energy of 15 endings of 5 low-index faces that aren't polar, each in its smallest cell, at chemical potentials midway between those of the film's equilibria with its two neighbouring solids. In rev-vdW-DF2's tests of this slab with Cl, CO and an adatom, a finer k-mesh than the energies' moved an energy of adsorption by up to 0.008 eV (0.5%), a wider cell (where the site was the same) by 0.005 eV (0.3%), and more held layers by 0.05 eV (3.1%), where the percentages are of those energies' mean size.", "method": "Plane-wave PAW DFT in our DFT code. rev-vdW-DF2 made the structures and vibrations, from starts that learned potentials proposed, and r²SCAN+rVV10, optB88-vdW and RPBE are single points on those structures. optB88-vdW is close kin to rev-vdW-DF2, so their agreement shows little. RPBE has no dispersion, so it binds large fragments too weakly, to the slab and to each other. A star marks what is adsorbed. Energies are electronic, with no zero-point energy unless they say so. PET-MAD ran with D3 dispersion. The slab is Mo48Si24, with its lowest 32 atoms held, in a cell of 1.35 nm² by 27.5 Å, with a dipole correction. Its k-mesh is 2×2 shifted for structures and 3×3 shifted for energies, which are extrapolated from a Gaussian smearing of 0.2 eV. Each energy had a search for lower electronic states. rev-vdW-DF2's also tested for a magnet, and the other methods have spin only where it found one. In a bond or a structure the slab's atoms are marked (s) and the layer's (l), and z is from the slab's highest atom under the layer alone. Atoms count as bonded within 1.22 times the sum of their covalent radii plus 0.1 Å, and hollows of different stacking aren't told apart. Wavenumbers are with the slab held still, so by the reduced mass the stretch of a bond to one of its atoms is too low, by up to about half where that atom is much the lighter. The layer is held still too, so the stretch of a heavy atom's bond to one of its light atoms can be several times too low. The layer serves as the surface. Its atoms stay near their places in the lowest arrangement found in which all touch the slab, and none of the slab's moves by over about 1.8 Å. Each energy is taken against that layer alone. Whatever the equation names is added to the whole layer. Whether such a layer would form, or last at a process's temperature, isn't tested here. Each reactant and product is at its lowest found, in a cell of its own with the whole layer. But SiH2Cl2* was sought by landing the free molecule, so a lower form may lie behind a barrier. A path may pass through such a form, and the values still count from the given one.", "the_layer_alone_in_rev-vdW-DF2": {"copies_by_their_bonds": {"Mo to 3 Mo and 3 Si": 8, "Mo to 2 Mo and 2 Si": 8, "Mo to 1 Si": 8}, "contacts_of_bonding_length_between_copies": {"Mo–Mo": 80}}, "search": "The learned potential PET-MAD began 18 scans and 40 guesses with the bonds half made, and refined the lowest.", "known_errors": ["Against 15 barriers of small molecules on Ru, Rh, Ir and NiAl, derived from measurements (three are those of functionals that match molecular beams, one of them RPBE), the mean absolute error was 0.41 eV (46% of the mean size) in rev-vdW-DF2, 0.50 (55%) in r²SCAN+rVV10, 0.35 (39%) in optB88-vdW and 0.16 (18%) in RPBE. On average rev-vdW-DF2 put the 7 from the gas 0.56 eV (77%) too low, the 5 splittings on the surface 0.29 eV (31%) too low and the 3 recombinations 0.28 eV (22%) too high. In rev-vdW-DF2, 29 differences between them of over 0.2 eV (0.87 on average) were 58% off, and 86% had the right sign. So rev-vdW-DF2 missed our pass mark (0.2 eV and 25%, with differences under 50% off and 85% right in sign). RPBE met it. Trends between faces are barely tested. No measured case had a halogen, a precursor or a large ligand, or was on Mo or a silicide.", "That check is of clean faces. Among spectators only two values were checked, water's binding among O on Ru and CO's barrier to burning among O on Rh (with 0.44 of a layer, against the measured 0.5), and the mean absolute error was 0.18 eV (20% of the mean size) in rev-vdW-DF2, 0.33 (37%) in r²SCAN+rVV10, 0.18 (21%) in optB88-vdW and 0.27 (30%) in RPBE. These are too few for a pass.", "A lower arrangement may exist. A fragment that is no step's reactant has seldom had such a start.", "Of 161 random states and tops on covered faces, a search twice as long from another seed found one lower by over 0.1 eV for 29 (18%), by 1.12 eV at most, and only a higher one for 25. It found one for 1 of the 2 that had none.", "In 14 random cases with no spin in the narrower cells, VASP's r²SCAN+rVV10 gave the saddles' heights over their two ends within 0.008 eV of this program's on average (1.0% of their mean size), and 0.04 eV at worst."], "outcome": "Its barrier is unknown, which doesn't show that the step is slow. DFT converged no saddle on the lowest proposed path, and gave no sound estimate of its top.", "reaction_energy_eV": {"covered": {"rev-vdW-DF2": -2.45, "r²SCAN+rVV10": -2.66, "optB88-vdW": -2.46, "RPBE": -2.57, "range": "0.21 eV, 8% of their mean size (0.21 eV without RPBE)", "signs": "agree"}, "clean": {"rev-vdW-DF2": 0.22, "r²SCAN+rVV10": 0.29, "optB88-vdW": 0.22, "RPBE": 0.24}}, "notes": ["SiH2Cl2* is bound differently on the clean face (Si to 2 Mo and 2 Si; H to 1 Mo (×2)), so the two faces' values are of unlike states.", "SiH2Cl2* is taken as it lands from the gas, with no full bond from its Si to the slab. A form with one may be much lower, and may be the one in which it lands on another face."], "doubts": ["Some of these results are doubtful; see the notes after them."], "notes_on_the_results": {"doubts": ["In rev-vdW-DF2 3 of 4 starts of SiH2Cl2* didn't stay as they were. The lowest of those became SiH* + 2 Cl* + H*, 5.40 eV below the given state, which may be short-lived.", "On PET-MAD 108 of 112 starts of SiH2Cl2* broke up, so it may split as it lands. Its state is only the lowest that stayed whole.", "In rev-vdW-DF2 2 of 3 starts of SiH2Cl2* on the clean face didn't stay as they were. The lowest of those became SiHCl2* + H*, 0.31 eV above the given state, which may be short-lived.", "In rev-vdW-DF2 2 of 3 starts of SiHCl2* didn't stay as they were. The lowest of those became SiCl* + Cl* + H*, 2.57 eV below the given state, which may be short-lived."]}, "run_times": ["a search for a fragment's layers with the learned potential PET-MAD (100 atoms): 3,486 s on 16 vCPUs (AMD EPYC).", "anneals by molecular dynamics, and relaxations with a learned potential, and not DFT (96 atoms): 92 s on one shared H100.", "relaxations with a learned potential, and not DFT (96 atoms): 1 s on one shared H100.", "rev-vdW-DF2 relaxation of a slab in our DFT code, 4 runs (96 atoms): 214 to 279 s each on 16 vCPUs (AMD EPYC).", "rev-vdW-DF2 single point on a slab in our DFT code, with a search for lower electronic states, 3 runs (96 atoms): 47 to 643 s each on 16 vCPUs (AMD EPYC, Intel Xeon).", "a search for a fragment's poses with the learned potential PET-MAD (101 atoms): 1,555 s on 16 vCPUs (AMD EPYC).", "a search for a step's saddles with the learned potential PET-MAD (101 atoms): 2,345 s on 16 vCPUs (Intel Xeon).", "rev-vdW-DF2 search for a saddle and its ends in our DFT code, with the learned potential PET-MAD choosing the steps, 2 runs (101 atoms): 3,293 to 5,305 s each on 16 vCPUs (AMD EPYC, Intel Xeon).", "r²SCAN+rVV10 single point on a slab in our DFT code, with a search for lower electronic states (96 atoms): 383 s on 16 vCPUs (Intel Xeon).", "optB88-vdW single point on a slab in our DFT code, with a search for lower electronic states (96 atoms): 114 s on 16 vCPUs (Intel Xeon).", "RPBE single point on a slab in our DFT code, with a search for lower electronic states (96 atoms): 61 s on 16 vCPUs (AMD EPYC).", "rev-vdW-DF2 relaxation of a held top in our DFT code, with the learned potential PET-MAD choosing the steps, 2 runs (101 atoms): 341 to 372 s each on 16 vCPUs (Intel Xeon)."]}